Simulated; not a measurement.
{"material": "amorphous SiO₂/largely crystalline HfO₂ with an oxide layer of 75% V and 25% Nb", "family": "dipole layers between amorphous silica and largely crystalline hafnia", "design": {"dopant": "V", "codopant": "Nb", "share": 25}, "added_cations_1e14_per_cm2": {"Nb": 1.81, "V": 5.44}, "method": "Learned potentials made this structure. NEP89 quenched the two films, and PET-MAD relaxed them, and then, with every mass set to 25 u, melted the middle of the stack at 5000 K, held it at 3200 K for 4.5 ps, cooled it to 1400 K in 9 ps and then to 100 K, and relaxed it. r²SCAN at 500 eV (PAW, Γ point, dipole correction) then relaxed it for up to 12 steps, towards 0.12 eV/Å. Atoms tagged 0 stayed where the potentials put them, and those tagged 2 moved as one body. The undoped stacks' and crystalline oxides' values were calculated beforehand in the DFT code, with the same PAW files. A threshold shift is the vacuum step of a blank, which is the same stack with a layer of HfO₂, less this stack's.", "check_against_measurements": "This method missed its check: for six elements, differences between mean shifts were 0.32 V off, where 0.25 was allowed and predicting no change gives 0.44. That supports a large change's direction, and not its size. The other quantities are unchecked. No measured shift was compared for Nb. No measured shift was compared for V.", "limits": "There is no silicon channel, gate metal or fixed charge, and the layer was put at the interface by hand. The potentials have no explicit long-range electrostatics. PET-MAD's energies favour large dipoles more than r²SCAN's do, so it probably exaggerates differences between layers. The slab's free faces can set its gap. The melt's height is fixed by an assumed volume for each oxide, which the added thickness mostly repeats.", "note": "This is one small glass. Its step scatters from glass to glass by 0.6 to 1.2 V, depending on the layer, so only the mean of many is a prediction. A state's shares are as the DFT code divides it among the atoms, and another division would give other shares.", "zero_of_the_shifts": "The blank only adds HfO₂ to HfO₂, which should shift nothing, yet its vacuum step lies 0.26 ± 0.05 V from that of the stack with no layer, for an unknown cause. So the zero of these shifts is unsure by about that much, and those from the blank were mostly more negative than the measured ones.", "threshold_shift_of_all_cells_V": {"mean": -0.271, "standard_error": 0.072, "cells": 125, "mean_from_the_stack_with_no_layer": -0.012}, "r2SCAN": {"vacuum_step_hafnia_less_silica_eV": -1.048, "slab_gap_eV": 1.969, "highest_filled_state_shares": {"O": 0.95, "Si": 0.0, "Hf": 0.05, "V": 0.0, "Nb": 0.0}, "lowest_empty_state_shares": {"O": 0.25, "Si": 0.0, "Hf": 0.03, "V": 0.7, "Nb": 0.01}, "threshold_shift_V": -0.743, "largest_force_left_eV_per_angstrom": 0.499, "dopants": {"Nb": {"effective_coordination_number": 4.35, "oxygen_bond_angstrom": 1.917, "share_of_its_oxygens_on_Si": 0.09, "share_of_its_oxygens_on_Hf": 0.82}, "V": {"effective_coordination_number": 3.86, "oxygen_bond_angstrom": 1.711, "share_of_its_oxygens_on_Si": 0.08, "share_of_its_oxygens_on_Hf": 0.79}}, "Si_O_Si_bridges": 46, "oxygens_on_one_Si": 4, "O_O_bonds": 0}, "structure_from_the_learned_potentials": {"cell_angstrom": [10.5, 10.5, 30.0], "elements": "O O Si O Si O Si O O O O Si O Si O O Si O O O O O O Si O O O O Si O O O Si Si Si O O Si O O Si O Si O O Si Si O O Si O Si Si O Si Si O O O O O O O O O O O Si O O Si Si Hf O O Hf O Hf Hf O O O O O O Hf O Hf O O O O O Hf Hf O Hf Hf O O Hf Hf O O Hf Hf Hf O O Hf O Hf O O O O O O Hf Hf O O O Hf O Hf O O O O O O O O O O O O Hf O O O Hf Hf O O O O O V O Nb O O O O O O O O V V Nb V O V O O O V O O", "tags": "1110001100010010101011111100111101111010010011000101000010111001101101012222221122122222112122221221112112112121112222121212112111211111211211211111111111111111111111111111", "positions_angstrom": [[7.439, 2.816, 10.412], [3.362, 5.384, 10.201], [0.382, 6.115, 10.702], [10.055, 2.446, 9.012], [4.059, 4.326, 6.062], [10.076, 6.903, 7.854], [3.032, 5.924, 11.702], [8.692, 1.356, 12.374], [9.13, 8.247, 5.976], [6.52, 6.773, 7.817], [8.006, 0.011, 5.908], [4.2, 8.573, 10.66], [5.602, 4.932, 5.996], [1.937, 6.441, 5.754], [1.034, 7.352, 9.829], [5.473, 0.71, 6.645], [7.925, 6.533, 10.932], [7.048, 4.171, 8.049], [7.208, 7.354, 12.126], [9.766, 10.467, 7.76], [9.295, 0.283, 10.152], [5.479, 7.981, 9.862], [3.343, 9.387, 9.516], [3.513, 0.52, 9.373], [5.012, 3.605, 9.557], [9.432, 6.236, 11.382], [3.003, 5.303, 5.216], [2.064, 6.485, 7.38], [9.575, 0.161, 11.723], [2.454, 6.221, 15.64], [2.206, 3.282, 9.238], [3.632, 5.148, 12.988], [3.913, 1.186, 6.489], [7.548, 8.925, 12.332], [6.606, 3.967, 9.602], [4.58, 9.72, 11.819], [1.425, 5.869, 11.901], [9.46, 9.825, 6.27], [6.973, 5.318, 10.452], [7.665, 1.368, 8.102], [1.809, 9.397, 6.012], [8.096, 7.615, 9.718], [6.841, 5.403, 6.994], [6.835, 9.361, 8.021], [9.138, 9.221, 12.313], [0.682, 3.312, 9.779], [6.793, 7.977, 8.876], [0.389, 10.054, 5.487], [3.007, 0.001, 5.779], [5.671, 0.306, 11.241], [3.948, 2.685, 5.77], [3.54, 4.192, 9.124], [1.074, 7.456, 8.215], [0.328, 6.162, 5.45], [9.141, 1.09, 8.777], [9.542, 6.713, 6.328], [1.738, 0.787, 15.71], [3.537, 4.511, 7.543], [5.086, 0.772, 9.79], [6.995, 9.882, 11.101], [0.222, 4.844, 9.714], [3.166, 1.264, 7.934], [1.465, 8.93, 7.575], [0.771, 2.777, 11.314], [3.503, 7.477, 11.597], [2.218, 7.992, 5.25], [0.636, 0.285, 12.097], [7.475, 2.329, 11.974], [8.254, 5.712, 6.214], [2.62, 1.104, 10.571], [6.946, 0.243, 7.151], [1.648, 1.497, 11.78], [9.761, 8.944, 24.346], [2.758, 2.447, 22.777], [8.007, 4.851, 24.773], [8.01, 1.037, 23.258], [9.756, 2.449, 22.774], [4.509, 1.037, 23.261], [2.935, 3.577, 17.454], [4.13, 10.474, 17.765], [2.758, 7.694, 22.761], [1.01, 10.089, 24.778], [7.896, 1.538, 20.868], [8.013, 10.093, 24.779], [9.76, 5.167, 22.958], [6.26, 8.946, 24.35], [6.258, 10.421, 22.969], [1.011, 6.282, 23.241], [10.403, 5.345, 16.518], [3.389, 9.112, 15.456], [4.506, 10.092, 24.784], [5.952, 7.174, 18.767], [9.765, 7.695, 22.758], [2.76, 3.7, 24.359], [6.259, 3.703, 24.354], [8.007, 2.407, 24.73], [2.936, 3.193, 20.849], [9.758, 3.701, 24.356], [9.761, 10.421, 22.962], [4.461, 6.588, 21.134], [5.284, 8.926, 14.753], [6.206, 7.73, 20.694], [4.511, 2.405, 24.734], [1.945, 9.501, 20.647], [8.13, 10.427, 19.316], [1.01, 1.036, 23.256], [9.815, 5.797, 20.359], [1.09, 6.531, 21.114], [1.009, 7.646, 24.717], [1.311, 6.69, 17.498], [1.01, 4.845, 24.774], [6.355, 4.274, 17.12], [0.352, 2.83, 14.373], [4.433, 8.984, 20.355], [6.26, 5.168, 22.953], [8.012, 7.652, 24.712], [6.255, 2.448, 22.774], [2.761, 5.165, 22.96], [2.799, 7.582, 20.533], [8.01, 6.286, 23.239], [5.462, 0.452, 15.423], [4.511, 4.849, 24.775], [8.004, 6.641, 20.991], [2.759, 8.943, 24.349], [0.904, 3.895, 20.781], [9.828, 2.669, 20.578], [1.005, 2.402, 24.731], [4.219, 1.322, 21.101], [0.891, 1.241, 21.104], [8.431, 4.117, 21.003], [6.261, 7.698, 22.76], [4.904, 6.978, 14.485], [4.695, 3.968, 20.885], [2.252, 5.111, 18.395], [3.002, 2.34, 19.046], [9.625, 4.092, 18.792], [4.513, 7.652, 24.712], [1.671, 0.075, 18.466], [6.614, 3.289, 20.816], [2.759, 10.42, 22.965], [0.858, 8.519, 16.492], [6.892, 0.704, 17.889], [4.51, 6.284, 23.24], [3.509, 0.086, 19.748], [7.025, 9.482, 20.534], [9.865, 9.347, 20.011], [4.964, 2.54, 17.053], [2.915, 3.481, 15.326], [8.19, 8.666, 18.122], [9.949, 3.896, 17.103], [2.555, 7.922, 18.501], [3.924, 5.494, 14.911], [6.078, 4.429, 14.963], [8.345, 5.769, 14.332], [2.497, 1.796, 13.132], [7.698, 3.598, 12.923], [6.178, 8.46, 16.393], [0.9, 2.993, 17.06], [9.837, 1.193, 19.122], [6.836, 9.393, 13.665], [7.746, 4.334, 14.517], [5.428, 0.892, 17.02], [2.177, 9.72, 16.682], [0.583, 10.439, 19.872], [4.482, 4.99, 16.845], [7.052, 7.564, 17.552], [7.487, 5.97, 17.067], [10.292, 6.737, 18.764], [6.035, 1.568, 12.183], [1.798, 2.26, 14.69], [6.664, 3.544, 18.884], [8.314, 3.562, 16.159]]}, "structure_after_r2SCAN": {"cell_angstrom": [10.5, 10.5, 30.0], "elements": "O O Si O Si O Si O O O O Si O Si O O Si O O O O O O Si O O O O Si O O O Si Si Si O O Si O O Si O Si O O Si Si O O Si O Si Si O Si Si O O O O O O O O O O O Si O O Si Si Hf O O Hf O Hf Hf O O O O O O Hf O Hf O O O O O Hf Hf O Hf Hf O O Hf Hf O O Hf Hf Hf O O Hf O Hf O O O O O O Hf Hf O O O Hf O Hf O O O O O O O O O O O O Hf O O O Hf Hf O O O O O V O Nb O O O O O O O O V V Nb V O V O O O V O O", "tags": "1110001100010010101011111100111101111010010011000101000010111001101101012222221122122222112122221221112112112121112222121212112111211111211211211111111111111111111111111111", "positions_angstrom": [[7.401, 2.901, 10.467], [3.346, 5.408, 10.224], [0.353, 6.138, 10.701], [10.055, 2.446, 9.012], [4.059, 4.326, 6.062], [10.076, 6.903, 7.854], [2.998, 6.021, 11.693], [8.631, 1.506, 12.404], [9.13, 8.247, 5.976], [6.52, 6.773, 7.817], [8.006, 0.011, 5.908], [4.187, 8.638, 10.629], [5.602, 4.932, 5.996], [1.937, 6.441, 5.754], [1.02, 7.364, 9.825], [5.473, 0.71, 6.645], [7.913, 6.617, 10.946], [7.048, 4.171, 8.049], [7.175, 7.448, 12.121], [9.766, 10.467, 7.76], [9.271, 0.333, 10.19], [5.474, 8.014, 9.865], [3.344, 9.439, 9.477], [3.472, 0.57, 9.393], [5.005, 3.668, 9.568], [9.414, 6.302, 11.392], [3.003, 5.303, 5.216], [2.064, 6.485, 7.38], [9.508, 0.284, 11.78], [2.319, 6.396, 15.914], [2.188, 3.318, 9.233], [3.63, 5.401, 13.048], [3.913, 1.186, 6.489], [7.468, 9.02, 12.394], [6.595, 4.034, 9.613], [4.527, 9.787, 11.806], [1.396, 5.889, 11.899], [9.46, 9.825, 6.27], [6.965, 5.4, 10.446], [7.665, 1.368, 8.102], [1.809, 9.397, 6.012], [8.105, 7.674, 9.718], [6.841, 5.403, 6.994], [6.835, 9.361, 8.021], [9.049, 9.361, 12.406], [0.66, 3.342, 9.774], [6.793, 7.977, 8.876], [0.389, 10.054, 5.487], [3.007, 0.001, 5.779], [5.62, 0.381, 11.248], [3.948, 2.685, 5.77], [3.526, 4.226, 9.134], [1.074, 7.456, 8.215], [0.328, 6.162, 5.45], [9.141, 1.09, 8.777], [9.542, 6.713, 6.328], [1.677, 1.33, 15.836], [3.537, 4.511, 7.543], [5.04, 0.856, 9.805], [6.944, 9.963, 11.14], [0.177, 4.869, 9.715], [3.166, 1.264, 7.934], [1.465, 8.93, 7.575], [0.75, 2.851, 11.316], [3.409, 7.571, 11.515], [2.218, 7.992, 5.25], [0.565, 0.411, 12.191], [7.372, 2.434, 12.034], [8.254, 5.712, 6.214], [2.549, 1.116, 10.594], [6.946, 0.243, 7.151], [1.615, 1.58, 11.824], [9.493, 10.45, 24.451], [2.489, 3.953, 22.882], [7.738, 6.357, 24.878], [7.742, 2.542, 23.363], [9.487, 3.955, 22.88], [4.24, 2.542, 23.366], [2.754, 4.504, 17.412], [4.016, 11.411, 17.879], [2.49, 9.2, 22.866], [0.741, 11.594, 24.883], [7.649, 2.966, 21.184], [7.744, 11.599, 24.884], [9.491, 6.673, 23.063], [5.992, 10.451, 24.455], [5.99, 11.927, 23.074], [0.743, 7.788, 23.346], [10.197, 6.142, 16.575], [3.28, 9.628, 15.83], [4.238, 11.598, 24.889], [5.842, 8.106, 18.97], [9.496, 9.201, 22.863], [2.492, 5.206, 24.464], [5.99, 5.209, 24.459], [7.739, 3.913, 24.835], [2.62, 4.546, 20.774], [9.489, 5.207, 24.462], [9.492, 11.927, 23.068], [4.207, 7.955, 21.259], [5.067, 9.482, 14.812], [5.957, 9.039, 20.799], [4.242, 3.911, 24.839], [1.835, 10.884, 20.776], [8.081, 11.149, 19.07], [0.741, 2.542, 23.362], [9.599, 7.052, 20.666], [0.874, 7.935, 21.234], [0.741, 9.152, 24.822], [1.096, 7.368, 17.648], [0.741, 6.351, 24.88], [6.312, 4.878, 17.164], [0.415, 3.274, 14.357], [4.271, 10.265, 20.35], [5.991, 6.674, 23.058], [7.744, 9.158, 24.817], [5.986, 3.953, 22.879], [2.493, 6.671, 23.066], [2.565, 8.955, 20.677], [7.742, 7.791, 23.344], [5.231, 0.981, 15.326], [4.242, 6.355, 24.88], [7.757, 8.002, 21.171], [2.491, 10.449, 24.454], [0.426, 5.275, 20.821], [9.463, 3.858, 20.615], [0.737, 3.908, 24.836], [3.989, 2.68, 21.215], [0.654, 2.586, 21.108], [8.14, 5.478, 20.833], [5.993, 9.204, 22.865], [4.396, 7.606, 14.464], [4.364, 5.29, 20.883], [2.161, 5.912, 18.66], [2.886, 3.404, 19.07], [9.262, 4.635, 18.562], [4.244, 9.157, 24.817], [1.433, 1.155, 18.493], [6.325, 4.579, 20.899], [2.491, 11.925, 23.07], [0.679, 9.132, 16.563], [6.849, 1.383, 17.638], [4.241, 7.79, 23.345], [3.352, 1.432, 19.844], [6.882, 10.756, 20.436], [9.876, 10.323, 19.964], [4.979, 3.211, 16.87], [2.927, 3.908, 15.323], [8.146, 9.353, 18.087], [9.789, 4.606, 16.988], [2.239, 8.905, 18.591], [3.84, 5.949, 14.936], [5.924, 5.24, 14.921], [8.452, 5.987, 14.061], [2.477, 1.963, 13.149], [7.406, 3.678, 13.048], [6.005, 8.956, 16.415], [0.799, 3.819, 17.064], [9.484, 2.17, 19.286], [6.712, 9.462, 13.717], [7.526, 4.765, 14.423], [5.305, 1.562, 16.914], [2.024, 10.273, 16.96], [0.396, 11.634, 19.901], [4.471, 5.649, 16.899], [6.899, 8.241, 17.674], [7.332, 6.639, 17.273], [10.091, 7.44, 18.87], [5.954, 1.634, 12.207], [1.846, 2.658, 14.678], [6.291, 4.276, 18.98], [8.116, 4.16, 16.063]]}, "run_times": ["melt and quench of 2 cells with the learned potential PET-MAD, 64 runs (172 atoms): 3,737 to 7,446 s each on 4 vCPUs (AMD EPYC, Intel Xeon).", "r²SCAN relaxation, 128 runs (172 atoms): 113 to 1,363 s each on 16 vCPUs (AMD EPYC, Intel Xeon).", "HSE06 single point, 4 runs (172 atoms): 660 to 1,230 s each on 16 vCPUs (AMD EPYC, Intel Xeon)."]}